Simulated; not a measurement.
{"formula": "CaLaCu4", "space_group": "Immm", "property": "electric field gradients and quadrupole couplings", "method": {"name": "r²SCAN", "program": "dft", "known_error": "In our tests on 74 crystals, 83 quadrupole couplings of various elements lay typically 10% from the measured ones, and within 25% four times in five, though small ones can be far off."}, "notes": ["The gradients are for atoms at rest. Vzz is the tensor's principal value of largest size. A coupling is the size of eQVzz/h, for the isotope's tabulated quadrupole moment Q (Stone, IAEA, INDC(NDS)-0833, 2021)."], "caution": "Some of these results are doubtful; see the notes after them.", "structure": {"cell": {"a": 4.227, "b": 7.296, "c": 7.801}, "sites": [["Ca", "2a", 0, 0, 0], ["La", "2c", 0.5, 0.5, 0], ["Cu", "8l", 0, 0.3332, 0.249]], "relaxed_in": "r²SCAN", "starting_structure": "a calculated one from the Alexandria database"}, "values": {"sites": {"Ca": {"Vzz_1e21_V_per_m2": 1.2, "asymmetry": 0.72, "isotope": "43Ca", "quadrupole_coupling_size_MHz": 1.19, "highest_NQR_line_MHz": 0.24}, "La": {"Vzz_1e21_V_per_m2": 3.76, "asymmetry": 0.71, "isotope": "139La", "quadrupole_coupling_size_MHz": 18.7, "highest_NQR_line_MHz": 3.8}, "Cu": {"Vzz_1e21_V_per_m2": 4.74, "asymmetry": 0.06, "Vzz_axis": "at 80° to its shortest bond (to Cu)", "isotope": "63Cu", "quadrupole_coupling_size_MHz": 25.2, "highest_NQR_line_MHz": 12.6}}}, "ground_state": {"method": "r²SCAN", "program": "dft", "energy_above_hull_meV_per_atom": 16, "magnetic_order": "none"}, "notes_on_the_results": {"notes": ["Among the atoms of Cu, Vzz lies along 2 different directions.", "By Löwdin's projections, Cu's d orbitals hold 9.77 electrons, and dxy + dx²−y² − (dxz + dyz)/2 − dz² is 0.00, with z along the axis of Vzz. These counts move charge from anions to cations, so they compare only between sites with like neighbours, and to about 0.03 electron. A positive imbalance makes Vzz more positive, but uneven p orbitals, which aren't counted, often outweigh it.", "At Ca and La, a coarser mesh of k-points may change the gradient by up to a quarter, or by 0.04 × 10²¹ V/m² where it is small."]}, "run_times": {"this_property": ["r²SCAN single point with electric field gradients (6 atoms, 3,600 k-points): 23 s on 16 vCPUs (AMD EPYC).", "r²SCAN single point with electric field gradients (6 atoms, 1,600 k-points): 33 s on 4 vCPUs (AMD EPYC).", "r²SCAN single point (6 atoms, 768 k-points): 28 s on 4 vCPUs (AMD EPYC).", "Together these used 10 vCPU-minutes."]}}